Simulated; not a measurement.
{"formula": "Ba2CaBiO6", "space_group": "Fm-3m", "property": "Bader charges", "method": {"name": "r²SCAN, with Bader's analysis of the density", "program": "our DFT code", "known_error": "In our tests on over 100 crystals, our DFT code's and VASP's mean charges of an element differed by 0.01 e in the median, and by about 0.3 e at most, in perchlorates, where our DFT code's match a calculation with all the electrons."}, "notes": ["A Bader charge is not an oxidation state: in a salt it's usually smaller, and in an alloy it also counts how the atoms share the space.", "Our own script averages the atoms' charges, and gives any maximum of the density on a bond between two like atoms of a non-metal or metalloid to those atoms.", "Electrons between the atoms, as in an electride, count as an atom's unless the density has a maximum there.", "The values leave out spin–orbit coupling.", "The remaining notes are on the crystal's structure and ground state.", "r²SCAN can give a metal moments that are too large, or that the real one lacks, and can choose the wrong order."], "caution": "The crystal's structure or ground state is in some doubt; see the notes after the results.", "structure": {"cell": {"a": 8.654}, "sites": [["Ba", "8c", 0.25, 0.25, 0.25], ["Ca", "4a", 0, 0, 0], ["Bi", "4b", 0.5, 0.5, 0.5], ["O", "24e", 0.26, 0, 0]], "relaxed_in": "r²SCAN", "starting_structure": "a calculated one from the Open Quantum Materials Database"}, "values": {"mean_charges_e": {"Ba": 1.61, "Ca": 1.57, "Bi": 2.62, "O": -1.23}, "mean_basin_volumes_Å3": {"Ba": 24.5, "Ca": 10.7, "Bi": 11.7, "O": 15.1}}, "ground_state": {"method": "r²SCAN", "program": "our DFT code", "energy_above_hull_meV_per_atom": 78, "magnetic_order": "ferromagnetic"}, "notes_on_the_results": {"notes": ["The remaining notes are on the crystal's structure and ground state.", "The crystal's carriers and moments are those of holes in its anions' p bands. A functional without exact exchange spreads such holes too far, and so can a hybrid on the same symmetric structure. A real crystal would probably trap them, on single anions or in bonds between two, and not be a magnetic metal."]}, "run_times": {"this_property": ["Our DFT code, r²SCAN single point with Bader charges (10 atoms, 8×8×8 k-mesh, spin-polarised): 16 s on 4 vCPUs (AMD EPYC)."]}}